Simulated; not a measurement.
{"material": "amorphous SiO₂/largely crystalline HfO₂ with an oxide layer of 50% U and 50% Zr", "family": "dipole layers between amorphous silica and largely crystalline hafnia", "design": {"dopant": "U", "codopant": "Zr", "share": 50}, "added_cations_1e14_per_cm2": {"U": 3.63, "Zr": 3.63}, "method": "Learned potentials made this structure. NEP89 quenched the two films, and PET-MAD relaxed them, and then, with every mass set to 25 u, melted the middle of the stack at 5000 K, held it at 3200 K for 4.5 ps, cooled it to 1400 K in 9 ps and then to 100 K, and relaxed it. r²SCAN at 500 eV (PAW, Γ point, dipole correction) then relaxed it for up to 12 steps, towards 0.12 eV/Å. Atoms tagged 0 stayed where the potentials put them, and those tagged 2 moved as one body. The undoped stacks' and crystalline oxides' values were calculated beforehand in the DFT code, with the same PAW files. A threshold shift is the vacuum step of a blank, which is the same stack with a layer of HfO₂, less this stack's.", "check_against_measurements": "This method missed its check: for six elements, differences between mean shifts were 0.32 V off, where 0.25 was allowed and predicting no change gives 0.44. That supports a large change's direction, and not its size. The other quantities are unchecked. No measured shift was compared for U. No measured shift was compared for Zr.", "limits": "There is no silicon channel, gate metal or fixed charge, and the layer was put at the interface by hand. The potentials have no explicit long-range electrostatics. PET-MAD's energies favour large dipoles more than r²SCAN's do, so it probably exaggerates differences between layers. The slab's free faces can set its gap. The melt's height is fixed by an assumed volume for each oxide, which the added thickness mostly repeats.", "note": "This is one small glass. Its step scatters from glass to glass by 0.6 to 1.2 V, depending on the layer, so only the mean of many is a prediction. A state's shares are as the DFT code divides it among the atoms, and another division would give other shares.", "zero_of_the_shifts": "The blank only adds HfO₂ to HfO₂, which should shift nothing, yet its vacuum step lies 0.26 ± 0.05 V from that of the stack with no layer, for an unknown cause. So the zero of these shifts is unsure by about that much, and those from the blank were mostly more negative than the measured ones. This layer's mean shift is negative from the blank and positive from the stack with no layer, so the calculation doesn't show which way it moves a threshold.", "threshold_shift_of_all_cells_V": {"mean": -0.184, "standard_error": 0.067, "cells": 123, "mean_from_the_stack_with_no_layer": 0.084}, "r2SCAN": {"vacuum_step_hafnia_less_silica_eV": -1.525, "slab_gap_eV": 1.506, "highest_filled_state_shares": {"Si": 0.0, "O": 0.93, "Hf": 0.06, "Zr": 0.0, "U": 0.01}, "lowest_empty_state_shares": {"Si": 0.0, "O": 0.09, "Hf": 0.0, "Zr": 0.0, "U": 0.9}, "threshold_shift_V": 0.284, "largest_force_left_eV_per_angstrom": 0.092, "dopants": {"U": {"effective_coordination_number": 4.34, "oxygen_bond_angstrom": 2.018, "share_of_its_oxygens_on_Si": 0.2, "share_of_its_oxygens_on_Hf": 0.5}, "Zr": {"effective_coordination_number": 5.21, "oxygen_bond_angstrom": 2.068, "share_of_its_oxygens_on_Si": 0.35, "share_of_its_oxygens_on_Hf": 0.5}}, "Si_O_Si_bridges": 43, "oxygens_on_one_Si": 10, "O_O_bonds": 0}, "structure_from_the_learned_potentials": {"cell_angstrom": [10.5, 10.5, 30.0], "elements": "Si Si O O O O Si Si O Si Si Si O O Si O O O O O Si Si Si O Si Si O O Si Si O Si O O O O O Si Si O O O O O O O O O O O Si O Si O O O Si O O O Si O O O O O O O O Si Si O O O O O Hf Hf Hf O O O Hf O O O O O Hf O Hf O Hf O O O O Hf O O Hf O Hf Hf Hf O O Hf Hf O Hf O O O O O Hf O O O O O Hf Hf Hf O Hf O Hf O O O O O O Hf O O O O O Hf O Hf Zr O O Zr O Zr Zr O O O O U U O O U O O U O O O O O O O O O", "tags": "1110111010001000001010101001111100010000111001100100101001011110011001011121111112121222212121211222122211121122221211122121211222111122222211211111111111111111111111111111", "positions_angstrom": [[2.116, 2.125, 11.836], [7.988, 1.139, 9.204], [2.062, 5.675, 9.561], [2.651, 1.291, 7.252], [2.477, 9.524, 11.187], [5.088, 9.545, 10.971], [1.671, 8.133, 11.222], [8.625, 1.405, 6.143], [0.108, 4.252, 15.287], [2.862, 2.906, 7.183], [1.826, 6.92, 8.536], [10.411, 3.842, 6.093], [9.117, 0.859, 10.324], [6.499, 3.457, 7.416], [7.624, 4.631, 7.46], [4.256, 3.054, 6.262], [7.015, 5.874, 6.636], [8.949, 10.359, 5.72], [3.977, 0.958, 14.627], [7.37, 8.236, 5.595], [9.508, 1.86, 11.544], [3.783, 0.12, 7.29], [2.848, 4.36, 9.992], [3.461, 9.398, 6.259], [6.015, 8.2, 11.18], [7.291, 8.768, 8.801], [8.755, 1.414, 7.786], [3.08, 5.369, 14.495], [4.964, 10.207, 14.573], [7.772, 3.891, 10.292], [3.542, 7.477, 16.325], [5.338, 5.454, 11.282], [2.096, 7.242, 5.39], [6.136, 8.044, 7.911], [7.091, 1.838, 5.657], [3.302, 1.272, 10.994], [9.135, 4.276, 7.006], [0.604, 6.722, 5.877], [6.324, 7.329, 6.447], [3.176, 3.6, 8.641], [1.473, 7.572, 14.553], [0.574, 1.572, 11.811], [7.165, 2.456, 9.758], [7.843, 4.937, 9.024], [9.776, 2.42, 5.511], [7.385, 8.201, 10.28], [1.36, 8.015, 9.604], [1.421, 3.504, 6.676], [3.222, 7.095, 7.712], [1.248, 0.537, 14.839], [3.409, 7.758, 6.234], [8.639, 8.682, 7.842], [2.499, 1.558, 14.808], [4.869, 7.239, 5.726], [2.641, 7.085, 12.032], [10.0, 7.893, 5.612], [8.78, 8.806, 6.193], [7.394, 9.027, 16.887], [7.026, 10.352, 9.049], [6.855, 4.754, 11.362], [7.946, 0.424, 13.833], [5.224, 6.897, 10.563], [9.14, 3.411, 11.058], [5.224, 0.85, 7.066], [3.758, 9.966, 8.751], [8.737, 9.569, 13.633], [4.341, 4.464, 10.58], [0.204, 5.249, 5.256], [0.657, 6.54, 7.494], [3.689, 10.241, 10.425], [5.748, 2.313, 6.544], [8.522, 1.552, 12.815], [9.109, 4.864, 18.65], [6.152, 2.455, 21.17], [7.802, 2.46, 24.738], [2.412, 2.424, 13.418], [7.234, 5.984, 19.341], [4.98, 3.988, 20.567], [4.846, 7.952, 20.591], [5.684, 7.514, 18.885], [5.073, 5.631, 12.853], [2.552, 5.964, 24.732], [9.73, 7.747, 20.658], [10.243, 2.462, 24.681], [0.818, 2.485, 21.188], [7.804, 5.958, 24.733], [2.545, 9.463, 24.736], [10.197, 7.715, 22.724], [8.948, 7.712, 24.311], [1.082, 9.544, 21.073], [6.361, 9.459, 23.211], [8.984, 2.355, 20.186], [8.949, 0.709, 24.313], [0.752, 5.947, 20.995], [7.474, 4.206, 22.921], [1.382, 0.913, 18.954], [9.098, 9.617, 20.771], [3.695, 0.711, 24.311], [4.947, 0.71, 22.726], [7.476, 0.707, 22.925], [2.608, 2.805, 18.422], [4.948, 7.709, 22.724], [3.695, 7.712, 24.308], [3.698, 4.212, 24.313], [10.173, 0.804, 20.551], [9.389, 10.433, 17.999], [5.897, 1.821, 16.712], [1.112, 5.964, 23.205], [9.115, 8.364, 17.47], [6.218, 4.187, 19.039], [6.362, 5.958, 23.21], [7.475, 7.711, 22.923], [4.947, 4.21, 22.728], [10.199, 0.711, 22.725], [6.718, 0.687, 18.998], [10.244, 5.964, 24.678], [1.868, 5.922, 19.335], [5.814, 5.976, 20.974], [4.03, 2.153, 19.709], [2.225, 7.715, 22.917], [2.226, 0.714, 22.92], [6.142, 9.416, 21.134], [6.36, 2.457, 23.211], [1.471, 7.635, 16.517], [1.109, 9.464, 23.206], [0.959, 3.92, 18.988], [5.366, 0.714, 20.508], [10.239, 9.464, 24.68], [1.112, 2.463, 23.208], [2.55, 2.463, 24.737], [8.659, 5.821, 20.868], [3.962, 9.829, 19.944], [6.821, 6.0, 17.25], [5.751, 6.997, 15.05], [4.986, 9.459, 24.678], [8.948, 4.208, 24.308], [4.992, 2.459, 24.685], [4.994, 5.963, 24.684], [7.797, 9.46, 24.744], [2.226, 4.213, 22.921], [1.569, 5.805, 17.392], [9.979, 4.024, 20.566], [10.198, 4.209, 22.723], [2.095, 9.419, 19.374], [6.952, 6.14, 13.74], [3.295, 4.602, 19.708], [1.997, 9.452, 17.364], [0.632, 0.524, 16.763], [0.498, 7.894, 18.951], [10.056, 8.139, 13.857], [5.547, 7.882, 16.821], [9.828, 6.678, 16.62], [4.166, 8.949, 13.796], [6.33, 0.194, 13.814], [1.987, 3.537, 11.059], [7.571, 0.929, 17.246], [3.569, 7.015, 13.988], [6.559, 4.374, 14.881], [0.294, 8.25, 12.037], [9.978, 4.437, 16.94], [8.334, 7.669, 19.173], [6.522, 7.824, 12.64], [5.996, 4.022, 16.75], [4.083, 3.875, 17.274], [3.006, 7.512, 19.839], [10.212, 2.316, 17.113], [8.854, 6.597, 13.879], [2.356, 2.027, 16.454], [7.869, 3.296, 16.975], [10.38, 9.069, 15.981], [5.204, 9.722, 16.081], [8.311, 0.944, 15.379]]}, "structure_after_r2SCAN": {"cell_angstrom": [10.5, 10.5, 30.0], "elements": "Si Si O O O O Si Si O Si Si Si O O Si O O O O O Si Si Si O Si Si O O Si Si O Si O O O O O Si Si O O O O O O O O O O O Si O Si O O O Si O O O Si O O O O O O O O Si Si O O O O O Hf Hf Hf O O O Hf O O O O O Hf O Hf O Hf O O O O Hf O O Hf O Hf Hf Hf O O Hf Hf O Hf O O O O O Hf O O O O O Hf Hf Hf O Hf O Hf O O O O O O Hf O O O O O Hf O Hf Zr O O Zr O Zr Zr O O O O U U O O U O O U O O O O O O O O O", "tags": "1110111010001000001010101001111100010000111001100100101001011110011001011121111112121222212121211222122211121122221211122121211222111122222211211111111111111111111111111111", "positions_angstrom": [[2.161, 2.123, 11.816], [8.003, 1.126, 9.198], [2.071, 5.678, 9.564], [2.651, 1.291, 7.252], [2.5, 9.526, 11.195], [5.101, 9.511, 10.953], [1.716, 8.125, 11.207], [8.625, 1.405, 6.143], [0.241, 4.244, 15.253], [2.862, 2.906, 7.183], [1.826, 6.92, 8.536], [10.411, 3.842, 6.093], [9.155, 0.846, 10.296], [6.499, 3.457, 7.416], [7.624, 4.631, 7.46], [4.256, 3.054, 6.262], [7.015, 5.874, 6.636], [8.949, 10.359, 5.72], [4.101, 0.966, 14.58], [7.37, 8.236, 5.595], [9.56, 1.847, 11.508], [3.783, 0.12, 7.29], [2.863, 4.365, 9.987], [3.461, 9.398, 6.259], [6.029, 8.173, 11.165], [7.291, 8.768, 8.801], [8.755, 1.414, 7.786], [3.178, 5.376, 14.53], [5.052, 10.18, 14.532], [7.807, 3.875, 10.276], [3.667, 7.456, 16.296], [5.373, 5.413, 11.269], [2.096, 7.242, 5.39], [6.136, 8.044, 7.911], [7.091, 1.838, 5.657], [3.337, 1.267, 10.977], [9.135, 4.276, 7.006], [0.604, 6.722, 5.877], [6.324, 7.329, 6.447], [3.176, 3.6, 8.641], [1.587, 7.536, 14.519], [0.622, 1.565, 11.792], [7.188, 2.445, 9.756], [7.843, 4.937, 9.024], [9.776, 2.42, 5.511], [7.401, 8.191, 10.274], [1.381, 8.024, 9.599], [1.421, 3.504, 6.676], [3.222, 7.095, 7.712], [1.385, 0.502, 14.786], [3.409, 7.758, 6.234], [8.639, 8.682, 7.842], [2.618, 1.546, 14.761], [4.869, 7.239, 5.726], [2.718, 7.087, 11.998], [10.0, 7.893, 5.612], [8.78, 8.806, 6.193], [7.523, 9.03, 16.816], [7.026, 10.352, 9.049], [6.896, 4.73, 11.361], [8.038, 0.38, 13.79], [5.26, 6.856, 10.557], [9.184, 3.398, 11.029], [5.224, 0.85, 7.066], [3.758, 9.966, 8.751], [8.829, 9.521, 13.6], [4.364, 4.44, 10.569], [0.204, 5.249, 5.256], [0.657, 6.54, 7.494], [3.709, 10.23, 10.414], [5.748, 2.313, 6.544], [8.58, 1.524, 12.777], [9.235, 4.85, 18.634], [6.273, 2.431, 21.095], [7.912, 2.436, 24.67], [2.486, 2.426, 13.391], [7.382, 5.964, 19.294], [5.101, 3.96, 20.498], [4.982, 7.925, 20.522], [5.834, 7.487, 18.822], [5.111, 5.562, 12.846], [2.662, 5.941, 24.663], [9.874, 7.74, 20.592], [10.354, 2.439, 24.612], [0.945, 2.472, 21.107], [7.914, 5.935, 24.664], [2.656, 9.44, 24.667], [10.308, 7.692, 22.656], [9.059, 7.688, 24.242], [1.205, 9.505, 21.004], [6.472, 9.436, 23.142], [9.101, 2.327, 20.114], [9.06, 0.685, 24.244], [0.873, 5.923, 20.921], [7.585, 4.182, 22.853], [1.5, 0.887, 18.9], [9.23, 9.602, 20.69], [3.806, 0.687, 24.242], [5.058, 0.686, 22.658], [7.587, 0.684, 22.856], [2.721, 2.76, 18.39], [5.059, 7.685, 22.655], [3.806, 7.689, 24.239], [3.808, 4.188, 24.244], [10.295, 0.785, 20.481], [9.498, 10.421, 17.936], [6.074, 1.806, 16.598], [1.223, 5.941, 23.136], [9.23, 8.338, 17.41], [6.326, 4.187, 18.953], [6.472, 5.935, 23.141], [7.586, 7.687, 22.854], [5.058, 4.186, 22.659], [10.31, 0.687, 22.656], [6.803, 0.639, 18.893], [10.355, 5.94, 24.609], [2.003, 5.894, 19.277], [5.941, 5.941, 20.907], [4.156, 2.114, 19.655], [2.336, 7.691, 22.848], [2.337, 0.69, 22.851], [6.268, 9.39, 21.066], [6.471, 2.433, 23.142], [1.609, 7.617, 16.485], [1.22, 9.44, 23.137], [1.057, 3.891, 18.897], [5.489, 0.683, 20.446], [10.35, 9.44, 24.612], [1.223, 2.439, 23.139], [2.661, 2.44, 24.668], [8.768, 5.813, 20.838], [4.094, 9.792, 19.883], [6.979, 5.969, 17.177], [5.851, 6.925, 15.016], [5.097, 9.436, 24.61], [9.059, 4.184, 24.24], [5.103, 2.436, 24.616], [5.105, 5.94, 24.615], [7.908, 9.436, 24.675], [2.337, 4.189, 22.853], [1.699, 5.778, 17.339], [10.086, 4.002, 20.504], [10.309, 4.185, 22.654], [2.23, 9.391, 19.315], [7.035, 6.082, 13.673], [3.395, 4.543, 19.652], [2.141, 9.445, 17.309], [0.764, 0.49, 16.695], [0.639, 7.877, 18.862], [10.14, 8.081, 13.858], [5.675, 7.864, 16.76], [9.962, 6.666, 16.542], [4.24, 8.952, 13.759], [6.43, 0.152, 13.784], [2.013, 3.545, 11.065], [7.727, 0.93, 17.197], [3.664, 6.99, 13.937], [6.725, 4.324, 14.827], [0.348, 8.182, 12.039], [10.11, 4.409, 16.903], [8.477, 7.649, 19.113], [6.538, 7.778, 12.623], [6.126, 4.016, 16.692], [4.234, 3.801, 17.238], [3.143, 7.476, 19.77], [10.329, 2.292, 17.02], [8.927, 6.547, 13.838], [2.47, 2.006, 16.405], [8.0, 3.27, 16.978], [10.512, 9.058, 15.935], [5.29, 9.694, 16.041], [8.448, 0.899, 15.329]]}, "run_times": ["melt and quench of 2 cells with the learned potential PET-MAD, 64 runs (172 atoms): 4,223 to 6,069 s each on 4 vCPUs (AMD EPYC).", "r²SCAN relaxation, 127 runs (172 atoms): 439 to 5,403 s each on 16 vCPUs (AMD EPYC, Intel Xeon).", "HSE06 single point, 4 runs (172 atoms): 706 to 1,193 s each on 16 vCPUs (AMD EPYC, Intel Xeon)."]}